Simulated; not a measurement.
{"formula": "RbAg2IBr2", "space_group": "P2_1/m", "property": "electric field gradients and quadrupole couplings", "method": {"name": "r²SCAN+rVV10", "program": "dft", "known_error": "In our tests on 74 crystals, 83 quadrupole couplings of various elements lay typically 10% from the measured ones, and within 25% four times in five, though small ones can be far off."}, "notes": ["The gradients are for atoms at rest. Vzz is the tensor's principal value of largest size. A coupling is the size of eQVzz/h, for the isotope's tabulated quadrupole moment Q (Stone, IAEA, INDC(NDS)-0833, 2021). A site's number counts its element's sites in the structure's order.", "Spin–orbit coupling is left out, which can move the gradients at and beside I. In our tests it moved some heavy elements' by next to nothing, and Bi's in Bi₂Se₃ by over half.", "The remaining notes are on the crystal's structure and ground state.", "r²SCAN+rVV10 puts Cu's and Ag's filled d levels too high, so such a compound's gap is typically 1 to 2 eV too narrow, and can close.", "With spin–orbit coupling a gap in r²SCAN+rVV10 is usually too narrow, so it needn't be nearer the real one than the gap without."], "caution": "The crystal's structure or ground state is in some doubt; see the notes after the results.", "structure": {"cell": {"a": 8.016, "b": 5.792, "c": 8.767, "beta": 109.36}, "sites": [["Rb", "2e", 0.1653, 0.25, 0.3486], ["Ag", "4f", 0.3916, 0.0005, 0.8326], ["I", "2e", 0.724, 0.25, 0.9267], ["Br", "2e", 0.0883, 0.25, 0.7102], ["Br", "2e", 0.612, 0.25, 0.4268]], "relaxed_in": "r²SCAN+rVV10", "starting_structure": "a calculated one from the Alexandria database"}, "values": {"sites": {"Rb": {"Vzz_1e21_V_per_m2": 1.93, "asymmetry": 0.01, "isotope": "87Rb", "quadrupole_coupling_size_MHz": 6.24, "highest_NQR_line_MHz": 3.12}, "Ag": {"Vzz_1e21_V_per_m2": 3.16, "asymmetry": 0.68}, "I": {"Vzz_1e21_V_per_m2": 29.4, "asymmetry": 0.26, "isotope": "127I", "quadrupole_coupling_size_MHz": 490, "highest_NQR_line_MHz": 145}, "Br1": {"Vzz_1e21_V_per_m2": 17.6, "asymmetry": 0.64, "Vzz_axis": "at 32° to its shortest bond (to Ag)", "isotope": "79Br", "quadrupole_coupling_size_MHz": 131, "highest_NQR_line_MHz": 70.0}, "Br2": {"Vzz_1e21_V_per_m2": 19.7, "asymmetry": 0.64, "Vzz_axis": "along c", "isotope": "79Br", "quadrupole_coupling_size_MHz": 147, "highest_NQR_line_MHz": 78.2}}}, "ground_state": {"method": "r²SCAN+rVV10", "program": "dft", "energy_above_hull_meV_per_atom": 14, "magnetic_order": "none"}, "notes_on_the_results": {"notes": ["By Löwdin's projections, Br1's p orbital along the axis of Vzz holds 1.80 electrons, and the two across it 1.93 each on average; Br2's p orbital along the axis of Vzz holds 1.79 electrons, and the two across it 1.92 each on average. These counts move charge from anions to cations, so they compare only between sites with like neighbours, and to about 0.03 electron. In our tests an imbalance of under 0.2 electron followed the gradient poorly.", "The remaining notes are on the crystal's structure and ground state.", "The crystal's relaxation moved far from the starting structure."]}, "run_times": {"this_property": ["r²SCAN+rVV10 single point with electric field gradients (12 atoms, 120 k-points): 16 s on 16 vCPUs (Intel Xeon).", "r²SCAN+rVV10 single point (12 atoms, 120 k-points): 20 s on 16 vCPUs (Intel Xeon).", "Together these used 9.6 vCPU-minutes."]}}